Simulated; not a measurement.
{"formula": "La6Au2Zn", "space_group": "Immm", "property": "orbital make-up of the electronic states", "method": {"name": "r²SCAN, with Löwdin's projections of the states", "program": "our DFT code", "known_error": "In our tests on 61 crystals, our DFT code and VASP agreed within 0.05 eV on a centre and 1 point on a share nine times in ten, but another choice of orbitals often changes a share by 10 to 60% of itself, and typically moves a centre by 0.1 eV, or by 0.3 for an early metal's d and 0.7 for a metal's p."}, "notes": ["Our DFT code projects the states on free atoms' orbitals, made orthogonal by Löwdin's method, and our own script averages over energy, so counts and shares are approximate.", "A shell's centre is the mean energy of the middle 80% of its filled states, over all its element's atoms, and its marks are the means around their 10% and 90% points. Its count includes its share of the bonds, so a formally empty shell has one too.", "In our tests against measurement (in arXiv:1505.05245 and arXiv:2007.11150), r²SCAN put the d states of Zn and Cd 1.6 to 3.2 eV too high.", "Energies are from the Fermi level, and states are counted down to −12 eV, or −17 for La 5d and Zn 3d. A shell may have gaps between its marks, so its centre is a mean and needn't be a level. Weight in a distant band can pull a mark far out, and the centre too.", "Densities of states are of both spins, and are converged to about 5%, except beside narrow peaks and in dips. Those at the Fermi level are averaged over about 0.1 eV, so beside a steep edge they take in its tail.", "The rest of the states lies in shells that aren't named, such as most elements' outer s, or in no orbital, as between the atoms. Most metals' empty p shells aren't projected on, so their neighbours' counts and shares take in part of that weight.", "The d shell of La is wide enough to take in part of the neighbours' states, so its weight in the filled states and at the Fermi level can be too high.", "The f shell of La is empty in the free atom, so its count is mixed in from other states, and its weight in the filled states and at the Fermi level depends much on the projection.", "These states are calculated without spin–orbit coupling, which would split Au 5d."], "structure": {"cell": {"a": 10.151, "b": 10.387, "c": 10.611}, "sites": [["La", "8l", 0, 0.3117, 0.2531], ["La", "8m", 0.2089, 0, 0.1637], ["La", "8n", 0.2726, 0.3341, 0], ["Au", "4g", 0, 0.1604, 0], ["Au", "4i", 0, 0, 0.3635], ["Zn", "2b", 0, 0.5, 0.5], ["Zn", "2d", 0.5, 0, 0.5]], "relaxed_in": "r²SCAN", "starting_structure": "a guess, made by putting other elements into a known structure and scaling its cell"}, "values": {"filled_shells": {"La 5d": {"electrons_per_atom": 2.3, "centre_eV": -1.34, "lower_mark_eV": -4.7, "upper_mark_eV": -0.2}, "La 4f": {"electrons_per_atom": 0.1, "centre_eV": -1.27, "lower_mark_eV": -5.0, "upper_mark_eV": -0.1}, "Au 5d": {"electrons_per_atom": 9.5, "centre_eV": -5.16, "lower_mark_eV": -5.6, "upper_mark_eV": -4.6}, "Zn 3d": {"electrons_per_atom": 9.9, "centre_eV": -7.07, "lower_mark_eV": -7.3, "upper_mark_eV": -6.9}}, "states_at_the_fermi_level_per_eV_per_atom": 1.23, "mean_states_per_eV_per_atom_in_ranges_from_the_fermi_level": {"−1.5 to 0 eV": 0.94, "−0.3 to 0 eV": 1.04, "0 to 0.3 eV": 1.27, "0 to 1.5 eV": 1.6}, "shares_at_the_fermi_level_percent": {"La 5d": 73, "La 4f": 8, "Au 5d": 2, "the rest": 17}, "states_at_the_fermi_level_per_eV_per_atom_of_its_element": {"La 5d": 1.34, "La 4f": 0.15, "Au 5d": 0.091, "Zn 3d": 0.019}}, "ground_state": {"method": "r²SCAN", "program": "our DFT code", "energy_above_hull_meV_per_atom": 62, "magnetic_order": "none"}, "notes_on_the_results": {"notes": ["Within 1.5 eV of the Fermi level the density of states, per eV and atom and averaged over about 0.1 eV, is highest (2.71) at the upper end of that range. Within 1.5 eV of the Fermi level it is lowest (0.78) at −1.40 eV."]}, "run_times": {"this_property": ["Our DFT code, r²SCAN single point with density of states (18 atoms, 5×5×5 k-mesh, 9×9×9 k-mesh for the density of states): 3.6 min on 16 vCPUs (Intel Xeon)."]}}